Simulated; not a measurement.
{"formula": "BaAg2SnS4", "space_group": "I222", "property": "the band gap in LAK, TASK, mTASK or HLE17, semilocal stand-ins for a hybrid", "method": {"name": "a meta-GGA made for gaps, starting from the crystal as relaxed in r²SCAN", "program": "VASP 6.6.1", "settings": {"functional": "TASK"}, "run_in": "TASK", "in_general": "Each meta-GGA is self-consistent on the ground state's structure and magnetic order, without spin–orbit coupling. In our tests against measured gaps, mean errors for s–p semiconductors and wide-gap insulators were: TASK +0.1 and −0.5 eV, mTASK +0.4 and +0.5, LAK −0.2 and −2.4, HLE17 −0.3 and −1.7, and r²SCAN −0.6 and −2.5. All were low for oxides with empty d shells, and TASK averaged −0.7 in oxides and fluorides. VASP gives the levels, and our own scripts find the band edges. Any check in GPAW calls Libxc through a wrapper of our own for LAK and HLE17, and makes some of its PAW files afresh."}, "structure": {"cell": {"a": 6.862, "b": 7.232, "c": 8.188}, "sites": [["Ag", "4i", 0, 0, 0.3134], ["Ba", "2b", 0.5, 0, 0], ["Sn", "2d", 0, 0.5, 0], ["S", "8k", 0.2031, 0.3088, 0.1701]], "relaxed_in": "r²SCAN", "starting_structure": "a measured one from the Crystallography Open Database"}, "values": {"band_gap_in_TASK_in_eV": 1.53, "excess_of_the_least_direct_gap_over_the_band_gap_in_TASK_in_eV": 0.2}, "notes_on_the_results": {"notes": ["Band gap in TASK, by VASP, on the structure that r²SCAN gave: 1.53 eV, indirect, from the zone-boundary point k = (0, 0, 1) to Γ. The least direct gap is 1.73 eV, at the zone-boundary point k = (0, 0, 1). Here k is in the reciprocal axes of the conventional cell.", "Band gap in r²SCAN itself, by our DFT code in the ground state: 0.82 eV, indirect, from the zone-boundary point k = (0, 0, 1) to Γ."]}, "run_times": {"this_calculation": ["VASP, TASK ground state and band-edge search (8 atoms, 96 k-points): 3.1 min on 16 vCPUs (Intel Xeon)."]}}